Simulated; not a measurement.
{"formula": "Nb2RuAl3", "space_group": "P6_3/mmc", "property": "optical response and colour of a metal", "method": {"name": "r²SCAN", "program": "dft", "known_error": "In our tests on 21 metals, its reflectance near 633 nm missed the measured one by 4 percentage points in the median, but by 19 to 28 in copper, TiN and AuAl₂, and in an earlier test by 38 in VN."}, "notes": ["The spectrum is that of independent particles, without local fields or spin–orbit coupling. The free electrons' damping isn't calculated, but taken as 0.1 eV. The transitions between bands are smeared by 0.1 eV, and their lifetimes, which would smooth peaks and dips, are left out.", "A reflectance is a flat surface's at normal incidence, and the colour is that of its mirror reflection in daylight. They and ε are means over polarisations. The film is free-standing and has that mean ε, and the sunlight is AM1.5G. The sphere is far smaller than the wavelength, and a value for a range is a mean over photon energy. The dip is the lowest clear local minimum from 390 to 750 nm, and its place is only rough.", "The lowest plasmon is taken as the first energy at which ε₁ rises through zero with an ε₂ under 2, or under 5 if that zero is sharp. The strongest peak of energy loss can lie far higher. Over 8 eV ε₁ often grazes zero, so the plasmon can be many eV wide, and another zero could have counted. Its energy hasn't been tested against measurement."], "structure": {"cell": {"a": 5.174, "c": 7.997}, "sites": [["Nb", "4f", "1/3", "2/3", 0.071], ["Ru", "2a", 0, 0, 0], ["Al", "6h", 0.8315, 0.663, 0.25]], "relaxed_in": "r²SCAN", "starting_structure": "a calculated one from the Alexandria database"}, "values": {"unscreened_plasma_energy_of_free_electrons_eV": 3.4, "least_unscreened_plasma_energy_over_polarisations_eV": 3.24, "polarisation_of_plasmon_and_onset": "along c", "lowest_plasmon_eV": 19.73, "interband_onset_eV": null, "reflectance_percent": {"450 nm": 53, "550 nm": 52, "633 nm": 55, "650 nm": 55}, "permittivity_at_633_nm": {"ε1": -0.44, "ε2": 25}, "dip_in_reflectance": {"wavelength_nm": 500, "reflectance_percent": 50}, "interband_ε2": {"0.5 eV": 79, "0.75 eV": 45, "1 eV": 45, "1.25 eV": 36, "1.5 eV": 29, "2 eV": 24, "3 eV": 19, "5 eV": 7.9}, "plasmonic_quality_−ε1/ε2_at_633_nm": 0.02, "colour_CIELAB": {"L*": 77, "a*": 3, "b*": -1, "C*": 3}, "sunlight_absorbed_by_an_opaque_piece_percent": 41, "daylight_through_a_10_nm_film_percent": 22, "width_of_hyperbolic_range_eV": 0.0, "absorption_of_a_small_sphere_in_water_um2_per_um3": {"400 to 700 nm": 13, "700 to 1350 nm": 4.7}, "mean_interband_ε2_from_800_to_2500_nm": 43}, "ground_state": {"method": "r²SCAN", "program": "dft", "energy_above_hull_meV_per_atom": 23, "magnetic_order": "none"}, "notes_on_the_results": {"notes": ["The free electrons' plasma energy is 3.40 eV (3.2 across c and 3.7 along c). The plasmon is given for light polarised along c, where the crystal conducts best. That polarisation's ε₁ first rises through zero at 0.72 eV, but with an ε₂ of 48 that is too damped to count as a plasmon. The lowest zero that is sharp, or has little loss, is the plasmon at 19.73 eV.", "Up to 8 eV, the mean ε₂ of the transitions between bands has a local peak of 11 at 7.5 eV. For light polarised along c, the ε₂ of the transitions between bands is already over 1 at 0.3 eV, the lowest energy that is looked at, so no onset is given. A clear window, in which it stays under 1 just above the plasmon, is looked for only where the plasmon lies under 5 eV.", "At 633 nm, by axis, ε is 0.49 + 15i across c and −2.3 + 45i along c. Depending on the polarisation, it reflects 49% across c and 67% along c, a contrast of 18 points.", "The absorption of a small sphere of it in water has no strong, clear peak between 0.5 and 5 eV, but rises to 58 μm² per μm³ by 5 eV. The sphere's plasmon needs ε₁ near −3.5 and a small ε₂.", "From 4.65 eV to 6.15 eV, ε₁ is negative for one polarisation and positive for another, and that is the widest of several such stretches. But to count as hyperbolic it has to be larger in size than ε₂ in both, and no such range is 0.05 eV wide. Within that stretch it comes nearest at 5.36 eV, where ε is 1.3 + 8.1i across c and −2.0 + 7.2i along c."]}, "run_times": {"this_property": ["r²SCAN single point with independent-particle optics (12 atoms, 486 k-points, 139 bands, k·p interpolation between the k-points): 72 s on 4 vCPUs (AMD EPYC)."]}}